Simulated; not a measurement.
{"formula": "C18H11BF5NO", "space_group": "P-1", "property": "relaxed structure and formation energy", "method": {"name": "r²SCAN+rVV10", "program": "dft", "known_error": "On molecular and organic crystals with hydrogen in our tests, none with a Hubbard U, it put 14 formation energies 0.1 eV per atom below their measured enthalpies, and made volumes 5% too small, on average. Its competing phases and elements may have used any of our builds. Put on one zero, their energies agreed within 0.13 meV per atom in nine of ten, but about one magnetic run in fifty ended in another state."}, "notes": ["The hull is built from a list of measured and predicted phases of these elements, in the same method. Most of those were relaxed by a learned potential and then loosely by DFT, which in a few left the potential's cell as it was.", "The formation energy leaves out zero-point energy, which matters with so much hydrogen.", "The cohesive energy is relative to free atoms, and not to free molecules.", "An organic compound can lie far above the hull and still keep, since its bonds change only over high barriers.", "The groups are judged by their atoms' distances, and leave out bonds to metals.", "A label such as C1 counts that element's sites, in the structure's order.", "The formation energy is relative to graphite, H₂ molecules, α-rhombohedral B, O₂ molecules, N₂ molecules and F₂ molecules.", "Our list of phases has no other structure of this formula, so none was compared.", "In a crystal of molecules, the gap in r²SCAN+rVV10 was typically 35 to 45% narrower than by G₀W₀ in our tests."], "structure": {"cell": {"a": 7.462, "b": 8.124, "c": 12.635, "alpha": 78.31, "beta": 80.18, "gamma": 76.73}, "sites": [["C", "2i", 0.1313, 0.4799, 0.1171], ["C", "2i", 0.15, 0.5428, 0.2073], ["C", "2i", 0.1693, 0.3033, 0.1151], ["C", "2i", 0.202, 0.8442, 0.6872], ["C", "2i", 0.206, 0.4286, 0.3006], ["C", "2i", 0.2141, 0.9086, 0.7787], ["C", "2i", 0.2258, 0.1895, 0.2052], ["C", "2i", 0.2444, 0.2494, 0.299], ["C", "2i", 0.2581, 0.6047, 0.5833], ["C", "2i", 0.2691, 0.6701, 0.6816], ["C", "2i", 0.28, 0.3754, 0.4817], ["C", "2i", 0.293, 0.799, 0.8659], ["C", "2i", 0.3021, 0.1342, 0.3926], ["C", "2i", 0.2961, 0.4344, 0.5768], ["C", "2i", 0.3026, 0.8674, 0.9657], ["C", "2i", 0.3197, 0.1963, 0.4814], ["C", "2i", 0.3475, 0.5614, 0.7702], ["C", "2i", 0.3591, 0.6255, 0.8617], ["H", "2i", 0.0874, 0.5701, 0.0461], ["H", "2i", 0.1222, 0.6794, 0.2058], ["H", "2i", 0.1382, 0.9288, 0.62], ["H", "2i", 0.1557, 0.2568, 0.0429], ["H", "2i", 0.1606, 0.0436, 0.7819], ["H", "2i", 0.2562, 0.0519, 0.2066], ["H", "2i", 0.3296, -0.0027, 0.392], ["H", "2i", 0.3368, 0.3385, 0.6455], ["H", "2i", 0.3611, 0.1122, 0.555], ["H", "2i", 0.4052, 0.4272, 0.7674], ["H", "2i", 0.4225, 0.5405, 0.9288], ["B", "2i", 0.1956, 0.6874, 0.3919], ["O", "2i", 0.2067, 0.7226, 0.4997], ["N", "2i", 0.2253, 0.488, 0.3927], ["F", "2i", 0.0228, 0.7716, 0.3626], ["F", "2i", 0.1401, 0.8782, 0.0339], ["F", "2i", 0.3341, 0.7518, 0.3168], ["F", "2i", 0.3382, 0.0268, 0.9412], ["F", "2i", 0.4332, 0.7681, 0.0252]], "relaxed_in": "r²SCAN+rVV10", "before_relaxation": {"source": "a measured one from the Crystallography Open Database", "space_group": "P-1", "cell": {"a": 7.784, "b": 8.172, "c": 12.735, "alpha": 77.08, "beta": 80.03, "gamma": 76.88}, "sites": [["C", "2i", 0.1309, 0.4811, 0.1188], ["C", "2i", 0.1486, 0.5427, 0.2075], ["C", "2i", 0.1672, 0.3043, 0.1184], ["C", "2i", 0.1993, 0.8396, 0.6818], ["C", "2i", 0.2036, 0.4276, 0.3013], ["C", "2i", 0.2131, 0.9064, 0.7704], ["C", "2i", 0.2216, 0.1911, 0.2084], ["C", "2i", 0.2408, 0.2499, 0.3012], ["C", "2i", 0.2581, 0.6001, 0.5811], ["C", "2i", 0.2704, 0.668, 0.6773], ["C", "2i", 0.2809, 0.3739, 0.4806], ["C", "2i", 0.2985, 0.8017, 0.8559], ["C", "2i", 0.3002, 0.1342, 0.3948], ["C", "2i", 0.2997, 0.4331, 0.5746], ["C", "2i", 0.3113, 0.8748, 0.9513], ["C", "2i", 0.3203, 0.1952, 0.4814], ["C", "2i", 0.3544, 0.5637, 0.7645], ["C", "2i", 0.3682, 0.6305, 0.853], ["H", "2i", 0.0932, 0.5597, 0.0561], ["H", "2i", 0.1238, 0.6625, 0.2055], ["H", "2i", 0.1408, 0.9114, 0.6236], ["H", "2i", 0.154, 0.2643, 0.0563], ["H", "2i", 0.1645, 0.0234, 0.7726], ["H", "2i", 0.2468, 0.0717, 0.2087], ["H", "2i", 0.3257, 0.0144, 0.3966], ["H", "2i", 0.3432, 0.3518, 0.6348], ["H", "2i", 0.3614, 0.1175, 0.5436], ["H", "2i", 0.4022, 0.4464, 0.763], ["H", "2i", 0.4255, 0.5588, 0.9118], ["B", "2i", 0.1915, 0.6865, 0.3919], ["O", "2i", 0.1995, 0.7188, 0.4986], ["N", "2i", 0.2236, 0.4864, 0.3927], ["F", "2i", 0.026, 0.7664, 0.3621], ["F", "2i", 0.1576, 0.893, 0.0183], ["F", "2i", 0.323, 0.7527, 0.3174], ["F", "2i", 0.3531, 0.0295, 0.9214], ["F", "2i", 0.4323, 0.7768, 0.0135]]}}, "values": {"formation_energy_eV_per_atom": -0.499, "energy_above_hull_meV_per_atom": 236, "cohesive_energy_eV_per_atom": 5.44, "band_gap_eV": 2.14, "gap_is_direct": true, "least_direct_gap_eV": 2.14, "density_g_per_cm3": 1.67, "volume_Å3_per_atom": 9.78, "magnetic_order": "none", "covalent_groups_of_non_metals_per_formula_unit": {"C18H11BF5NO": 1}, "dimensions_of_bonding": 0, "is_polar": false, "nearest_neighbours_Å": {"C–H": 1.08, "C–O": 1.32, "C–F": 1.34, "C–N": 1.35, "C–C": 1.36, "B–F": 1.39}, "neighbours": {"C1, C2, C3, C4, C6, C7, C13, C14, C16, C17 and C18": "1 H at 1.08 to 1.09 Å and 2 C at 1.36 to 1.42 Å (C–C–C 119 to 122°)", "C5 and C11": "1 N at 1.35 to 1.39 Å and 2 C at 1.40 to 1.42 Å", "C8, C10 and C12": "3 C at 1.39 to 1.50 Å", "C9": "1 O at 1.32 Å and 2 C at 1.36 and 1.47 Å", "C15": "3 F (1 at 1.34, 1 at 1.35 and 1 at 1.36 Å) and 1 C at 1.50 Å", "H1, H2, H3, H4, H5, H6, H7, H8, H9, H10 and H11": "1 C at 1.08 to 1.09 Å", "B": "2 F at 1.39 and 1.40 Å, 1 O at 1.47 Å and 1 N at 1.58 Å", "O": "1 C at 1.32 Å and 1 B at 1.47 Å (C–O–B 125°)", "N": "2 C at 1.35 and 1.39 Å (120° apart) and 1 B at 1.58 Å", "F1 and F3": "1 B at 1.39 to 1.40 Å", "F2, F4 and F5": "1 C at 1.34 to 1.36 Å"}, "lowest_mixture_of_other_formulas": [{"formula": "C", "share_of_atoms": 0.46}, {"formula": "NH4BF4", "space_group": "Pnma", "share_of_atoms": 0.27, "formation_energy_eV_per_atom": -1.911, "structure_is_from": "the Materials Project"}, {"formula": "CH4", "space_group": "I-43m", "share_of_atoms": 0.135, "formation_energy_eV_per_atom": -0.258, "structure_is_from": "the Materials Project"}, {"formula": "(H3O)F", "space_group": "Pnma", "share_of_atoms": 0.135, "formation_energy_eV_per_atom": -1.363, "structure_is_from": "the Materials Project"}], "energy_above_that_mixture_meV_per_atom": 236}, "measured": ["Measured at 123 K: a = 7.784 Å, b = 8.172 Å, c = 12.735 Å, α = 77.08°, β = 80.03° and γ = 76.88° (Zakrzewska et al., The journal of physical chemistry. A, 2013; COD 1508828). The relaxed volume is 5.1% smaller. In the measured cell, the relaxed fractional coordinates put every atom within 0.26 Å of its measured place."], "notes_on_the_results": {"notes": ["DFT reaches this structure both by itself and after a learned potential has taken the relaxation's first steps. No distortion of lower symmetry was looked for, except any that an order of spins or orbitals brings, so the crystal may be unstable against one.", "Its volume ends 5% smaller than in the measured structure from which it began. The calculation leaves out thermal and zero-point expansion.", "The strongest bonds, judged by their lengths, form separate C₁₈H₁₁BONF₅ groups, and the shortest contact between those is H–H at 2.21 Å. Between atoms other than H it is F–F at 2.65 Å.", "No moments survive from a start with parallel spins.", "The band gap is direct, at Γ. The valence bands are as high at the zone-boundary point k = (0, 0, 0.5), to within 0.01 eV. Here k is in the reciprocal axes of the conventional cell."]}, "run_times": {"relaxation_and_ground_state": ["The learned potential PET-MAD, first guess at the structure, which DFT may not use (74 atoms): 74 s on 4 vCPUs (AMD EPYC).", "r²SCAN+rVV10 single point, 2 runs (74 atoms, 18 k-points, spin-polarised): 36 to 42 s each on 16 vCPUs (Intel Xeon).", "r²SCAN+rVV10 relaxation, 4 runs (74 atoms): from 17 s (18 k-points, 2 steps) to 1.9 min (18 k-points, 14 steps) on 16 vCPUs (Intel Xeon), summing to 4.3 min.", "r²SCAN+rVV10 single point with band energies, 2 runs (74 atoms, 18 k-points): 26 s (bands at 30 k-points) and 2.2 min (bands at 95 k-points) on 16 vCPUs (Intel Xeon).", "Together these used 2.3 vCPU-hours."]}}